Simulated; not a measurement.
{"series": "A molecule breaks one of a surface atom's bonds (the proton's relay: none; the surface: amorphous SiO₂ with 4.1 Si–CH₃ per nm²; the site: 1; the bond: to *O (a back bond); the atom's end groups: (CH₃); the atom's bonds to the solid: 3)", "what_changes": "the etchant", "about": "These values are gathered from the members' own records, and the series may have further members that aren't given here. A pair of members is compared in the methods that have both. The methods disagree on it if two put it in opposite orders, each by more than any stated margin, and it's otherwise too close to tell if one is within that margin. Signs are counted likewise. A percentage is null where the mean size is within the margin. Agreement between methods doesn't show that they're right.", "quantities": [{"quantity": "the barrier from the lowest earlier minimum on the surface to the saddle, in eV", "methods_and_checks": ["Plane-wave PAW DFT on slabs in VASP 6.6.1, with no zero-point terms. A learned potential proposed the structures, r²SCAN+rVV10 converged them, and any other method is a single point on those. Where 17 saddles from the same search were set against experiments, mostly for small molecules on silicon and metals, r²SCAN+rVV10's energy from the gas was off by 0.38 eV on average (70% of their mean size), and too low in 16. Against seven measured activation energies of eliminations from silanes, halodisilanes and germanes in the gas, r²SCAN+rVV10 with zero-point terms was off by 0.18 eV on average (8%), and missed our mark on the changes between like reactions (0.28 eV off, or about 100% of their mean size). On those molecules ωB97M-V (7%) and CCSD(T) (5%) met our marks. The highest step of one atom's removal didn't predict the measured activation energies of eight whole etches of Si and SiO₂, and missed our mark. Three of those, all by halogens or their atoms, had a stage for which no path to a stable product was found, and the other five were off by 0.8 eV on average (about 80%). These checks, and any counts of repeated searches, are from calculations in our DFT code, another code. The quickest 26 of 28 steps that were searched afresh in both codes had the same sort of outcome, though in one a search found only a part of the path. Their r²SCAN+rVV10 barriers and other energies differed by a mean 0.018 eV (under 2%), and by at most 0.05 eV but for two reaction energies (0.13 and 0.28 eV), whose searches probably found different products. The other 2 weren't compared. RPBE has no dispersion term, so can put a state that dispersion binds, as it does a large adsorbed molecule, far too high. The methods' agreement is therefore also counted without it. A value “on a cluster” is a hybrid's on the slab, corrected to the named method on a cluster that is cut from it, and so isn't independent of that hybrid's."], "members": [{"member": "HCl", "note": "Only a part of the step has a saddle. Its layer is crowded, and the value includes that strain or its relief."}, {"member": "HF", "note": "Its own record lists a doubt. Its layer is crowded, and the value includes that strain or its relief.", "r²SCAN+rVV10": 1.1, "CCSD(T) on a cluster": 1.28, "HSE06-D3(BJ)": 1.2, "rev-vdW-DF2": 1.05, "RPBE": 1.23, "ωB97M-V on a cluster": 1.17}, {"member": "H₂O", "note": "Its own record lists a doubt. Its layer is crowded, and the value includes that strain or its relief.", "r²SCAN+rVV10": 1.46, "CCSD(T) on a cluster": 1.62, "HSE06-D3(BJ)": 1.53, "rev-vdW-DF2": 1.37, "RPBE": 1.57, "ωB97M-V on a cluster": 1.54}], "agreement": {"margin": 0.03, "all methods but CCSD(T) on a cluster and RPBE and ωB97M-V on a cluster": {"on_each_member's_sign": {"agree": 2, "disagree": 0}, "on_each_pair's_order": {"agree": 1, "disagree": 0}}, "all methods": {"on_each_member's_sign": {"agree": 2, "disagree": 0}, "on_each_pair's_order": {"agree": 1, "disagree": 0}}, "HSE06-D3(BJ) against r²SCAN+rVV10": {"on_each_member's_sign": {"agree": 2, "disagree": 0}, "on_each_pair's_order": {"agree": 1, "disagree": 0}, "mean_difference": 0.085, "mean_absolute_difference_as_percent_of_the_mean_size": 6.6, "mean_absolute_difference_in_changes_between_members_as_percent_of_their_mean_size": 8.3}, "rev-vdW-DF2 against r²SCAN+rVV10": {"on_each_member's_sign": {"agree": 2, "disagree": 0}, "on_each_pair's_order": {"agree": 1, "disagree": 0}, "mean_difference": -0.07, "mean_absolute_difference_as_percent_of_the_mean_size": 5.5, "mean_absolute_difference_in_changes_between_members_as_percent_of_their_mean_size": 11.1}, "CCSD(T) on a cluster against r²SCAN+rVV10": {"on_each_member's_sign": {"agree": 2, "disagree": 0}, "on_each_pair's_order": {"agree": 1, "disagree": 0}, "mean_difference": 0.17, "mean_absolute_difference_as_percent_of_the_mean_size": 13.3, "mean_absolute_difference_in_changes_between_members_as_percent_of_their_mean_size": 5.6}, "RPBE against r²SCAN+rVV10": {"on_each_member's_sign": {"agree": 2, "disagree": 0}, "on_each_pair's_order": {"agree": 1, "disagree": 0}, "mean_difference": 0.12, "mean_absolute_difference_as_percent_of_the_mean_size": 9.4, "mean_absolute_difference_in_changes_between_members_as_percent_of_their_mean_size": 5.6}, "ωB97M-V on a cluster against r²SCAN+rVV10": {"on_each_member's_sign": {"agree": 2, "disagree": 0}, "on_each_pair's_order": {"agree": 1, "disagree": 0}, "mean_difference": 0.075, "mean_absolute_difference_as_percent_of_the_mean_size": 5.9, "mean_absolute_difference_in_changes_between_members_as_percent_of_their_mean_size": 2.8}}}, {"quantity": "the largest rise on the whole way from the reactants to the products, any desorption included, in eV", "methods_and_checks": ["Plane-wave PAW DFT on slabs in VASP 6.6.1, with no zero-point terms. A learned potential proposed the structures, r²SCAN+rVV10 converged them, and any other method is a single point on those. Where 17 saddles from the same search were set against experiments, mostly for small molecules on silicon and metals, r²SCAN+rVV10's energy from the gas was off by 0.38 eV on average (70% of their mean size), and too low in 16. Against seven measured activation energies of eliminations from silanes, halodisilanes and germanes in the gas, r²SCAN+rVV10 with zero-point terms was off by 0.18 eV on average (8%), and missed our mark on the changes between like reactions (0.28 eV off, or about 100% of their mean size). On those molecules ωB97M-V (7%) and CCSD(T) (5%) met our marks. The highest step of one atom's removal didn't predict the measured activation energies of eight whole etches of Si and SiO₂, and missed our mark. Three of those, all by halogens or their atoms, had a stage for which no path to a stable product was found, and the other five were off by 0.8 eV on average (about 80%). These checks, and any counts of repeated searches, are from calculations in our DFT code, another code. The quickest 26 of 28 steps that were searched afresh in both codes had the same sort of outcome, though in one a search found only a part of the path. Their r²SCAN+rVV10 barriers and other energies differed by a mean 0.018 eV (under 2%), and by at most 0.05 eV but for two reaction energies (0.13 and 0.28 eV), whose searches probably found different products. The other 2 weren't compared. RPBE has no dispersion term, so can put a state that dispersion binds, as it does a large adsorbed molecule, far too high. The methods' agreement is therefore also counted without it. A value “on a cluster” is a hybrid's on the slab, corrected to the named method on a cluster that is cut from it, and so isn't independent of that hybrid's."], "members": [{"member": "HCl", "note": "Only a part of the step has a saddle. Its layer is crowded, and the value includes that strain or its relief."}, {"member": "HF", "note": "Its own record lists a doubt. Its layer is crowded, and the value includes that strain or its relief.", "r²SCAN+rVV10": 1.1, "CCSD(T) on a cluster": 1.28, "HSE06-D3(BJ)": 1.2, "rev-vdW-DF2": 1.05, "RPBE": 1.23, "ωB97M-V on a cluster": 1.17}, {"member": "H₂O", "note": "Its own record lists a doubt. Its layer is crowded, and the value includes that strain or its relief.", "r²SCAN+rVV10": 1.46, "CCSD(T) on a cluster": 1.62, "HSE06-D3(BJ)": 1.53, "rev-vdW-DF2": 1.37, "RPBE": 1.57, "ωB97M-V on a cluster": 1.54}], "agreement": {"margin": 0.03, "all methods but CCSD(T) on a cluster and RPBE and ωB97M-V on a cluster": {"on_each_member's_sign": {"agree": 2, "disagree": 0}, "on_each_pair's_order": {"agree": 1, "disagree": 0}}, "all methods": {"on_each_member's_sign": {"agree": 2, "disagree": 0}, "on_each_pair's_order": {"agree": 1, "disagree": 0}}, "HSE06-D3(BJ) against r²SCAN+rVV10": {"on_each_member's_sign": {"agree": 2, "disagree": 0}, "on_each_pair's_order": {"agree": 1, "disagree": 0}, "mean_difference": 0.085, "mean_absolute_difference_as_percent_of_the_mean_size": 6.6, "mean_absolute_difference_in_changes_between_members_as_percent_of_their_mean_size": 8.3}, "rev-vdW-DF2 against r²SCAN+rVV10": {"on_each_member's_sign": {"agree": 2, "disagree": 0}, "on_each_pair's_order": {"agree": 1, "disagree": 0}, "mean_difference": -0.07, "mean_absolute_difference_as_percent_of_the_mean_size": 5.5, "mean_absolute_difference_in_changes_between_members_as_percent_of_their_mean_size": 11.1}, "CCSD(T) on a cluster against r²SCAN+rVV10": {"on_each_member's_sign": {"agree": 2, "disagree": 0}, "on_each_pair's_order": {"agree": 1, "disagree": 0}, "mean_difference": 0.17, "mean_absolute_difference_as_percent_of_the_mean_size": 13.3, "mean_absolute_difference_in_changes_between_members_as_percent_of_their_mean_size": 5.6}, "RPBE against r²SCAN+rVV10": {"on_each_member's_sign": {"agree": 2, "disagree": 0}, "on_each_pair's_order": {"agree": 1, "disagree": 0}, "mean_difference": 0.12, "mean_absolute_difference_as_percent_of_the_mean_size": 9.4, "mean_absolute_difference_in_changes_between_members_as_percent_of_their_mean_size": 5.6}, "ωB97M-V on a cluster against r²SCAN+rVV10": {"on_each_member's_sign": {"agree": 2, "disagree": 0}, "on_each_pair's_order": {"agree": 1, "disagree": 0}, "mean_difference": 0.075, "mean_absolute_difference_as_percent_of_the_mean_size": 5.9, "mean_absolute_difference_in_changes_between_members_as_percent_of_their_mean_size": 2.8}}}, {"quantity": "the saddle's energy from the gas, in eV", "methods_and_checks": ["Plane-wave PAW DFT on slabs in VASP 6.6.1, with no zero-point terms. A learned potential proposed the structures, r²SCAN+rVV10 converged them, and any other method is a single point on those. Where 17 saddles from the same search were set against experiments, mostly for small molecules on silicon and metals, r²SCAN+rVV10's energy from the gas was off by 0.38 eV on average (70% of their mean size), and too low in 16. Against seven measured activation energies of eliminations from silanes, halodisilanes and germanes in the gas, r²SCAN+rVV10 with zero-point terms was off by 0.18 eV on average (8%), and missed our mark on the changes between like reactions (0.28 eV off, or about 100% of their mean size). On those molecules ωB97M-V (7%) and CCSD(T) (5%) met our marks. The highest step of one atom's removal didn't predict the measured activation energies of eight whole etches of Si and SiO₂, and missed our mark. Three of those, all by halogens or their atoms, had a stage for which no path to a stable product was found, and the other five were off by 0.8 eV on average (about 80%). These checks, and any counts of repeated searches, are from calculations in our DFT code, another code. The quickest 26 of 28 steps that were searched afresh in both codes had the same sort of outcome, though in one a search found only a part of the path. Their r²SCAN+rVV10 barriers and other energies differed by a mean 0.018 eV (under 2%), and by at most 0.05 eV but for two reaction energies (0.13 and 0.28 eV), whose searches probably found different products. The other 2 weren't compared. RPBE has no dispersion term, so can put a state that dispersion binds, as it does a large adsorbed molecule, far too high. The methods' agreement is therefore also counted without it. A value “on a cluster” is a hybrid's on the slab, corrected to the named method on a cluster that is cut from it, and so isn't independent of that hybrid's."], "members": [{"member": "HCl", "note": "Only a part of the step has a saddle. Its layer is crowded, and the value includes that strain or its relief."}, {"member": "HF", "note": "Its own record lists a doubt. Its layer is crowded, and the value includes that strain or its relief.", "r²SCAN+rVV10": 0.68, "CCSD(T) on a cluster": 0.93, "HSE06-D3(BJ)": 0.81, "rev-vdW-DF2": 0.65, "RPBE": 1.05, "ωB97M-V on a cluster": 0.8}, {"member": "H₂O", "note": "Its own record lists a doubt. Its layer is crowded, and the value includes that strain or its relief.", "r²SCAN+rVV10": 1.08, "CCSD(T) on a cluster": 1.29, "HSE06-D3(BJ)": 1.19, "rev-vdW-DF2": 1.03, "RPBE": 1.51, "ωB97M-V on a cluster": 1.2}], "agreement": {"margin": 0.03, "all methods but CCSD(T) on a cluster and RPBE and ωB97M-V on a cluster": {"on_each_member's_sign": {"agree": 2, "disagree": 0}, "on_each_pair's_order": {"agree": 1, "disagree": 0}}, "all methods": {"on_each_member's_sign": {"agree": 2, "disagree": 0}, "on_each_pair's_order": {"agree": 1, "disagree": 0}}, "HSE06-D3(BJ) against r²SCAN+rVV10": {"on_each_member's_sign": {"agree": 2, "disagree": 0}, "on_each_pair's_order": {"agree": 1, "disagree": 0}, "mean_difference": 0.12, "mean_absolute_difference_as_percent_of_the_mean_size": 13.6, "mean_absolute_difference_in_changes_between_members_as_percent_of_their_mean_size": 5.0}, "rev-vdW-DF2 against r²SCAN+rVV10": {"on_each_member's_sign": {"agree": 2, "disagree": 0}, "on_each_pair's_order": {"agree": 1, "disagree": 0}, "mean_difference": -0.04, "mean_absolute_difference_as_percent_of_the_mean_size": 4.5, "mean_absolute_difference_in_changes_between_members_as_percent_of_their_mean_size": 5.0}, "CCSD(T) on a cluster against r²SCAN+rVV10": {"on_each_member's_sign": {"agree": 2, "disagree": 0}, "on_each_pair's_order": {"agree": 1, "disagree": 0}, "mean_difference": 0.23, "mean_absolute_difference_as_percent_of_the_mean_size": 26.1, "mean_absolute_difference_in_changes_between_members_as_percent_of_their_mean_size": 10.0}, "RPBE against r²SCAN+rVV10": {"on_each_member's_sign": {"agree": 2, "disagree": 0}, "on_each_pair's_order": {"agree": 1, "disagree": 0}, "mean_difference": 0.4, "mean_absolute_difference_as_percent_of_the_mean_size": 45.5, "mean_absolute_difference_in_changes_between_members_as_percent_of_their_mean_size": 15.0}, "ωB97M-V on a cluster against r²SCAN+rVV10": {"on_each_member's_sign": {"agree": 2, "disagree": 0}, "on_each_pair's_order": {"agree": 1, "disagree": 0}, "mean_difference": 0.12, "mean_absolute_difference_as_percent_of_the_mean_size": 13.6, "mean_absolute_difference_in_changes_between_members_as_percent_of_their_mean_size": 0.0}}}, {"quantity": "the adsorption energy, in eV", "methods_and_checks": ["Plane-wave PAW DFT on slabs in VASP 6.6.1, with no zero-point terms. A learned potential proposed the structures, r²SCAN+rVV10 converged them, and any other method is a single point on those. Where 17 saddles from the same search were set against experiments, mostly for small molecules on silicon and metals, r²SCAN+rVV10's energy from the gas was off by 0.38 eV on average (70% of their mean size), and too low in 16. Against seven measured activation energies of eliminations from silanes, halodisilanes and germanes in the gas, r²SCAN+rVV10 with zero-point terms was off by 0.18 eV on average (8%), and missed our mark on the changes between like reactions (0.28 eV off, or about 100% of their mean size). On those molecules ωB97M-V (7%) and CCSD(T) (5%) met our marks. The highest step of one atom's removal didn't predict the measured activation energies of eight whole etches of Si and SiO₂, and missed our mark. Three of those, all by halogens or their atoms, had a stage for which no path to a stable product was found, and the other five were off by 0.8 eV on average (about 80%). These checks, and any counts of repeated searches, are from calculations in our DFT code, another code. The quickest 26 of 28 steps that were searched afresh in both codes had the same sort of outcome, though in one a search found only a part of the path. Their r²SCAN+rVV10 barriers and other energies differed by a mean 0.018 eV (under 2%), and by at most 0.05 eV but for two reaction energies (0.13 and 0.28 eV), whose searches probably found different products. The other 2 weren't compared. RPBE has no dispersion term, so can put a state that dispersion binds, as it does a large adsorbed molecule, far too high. The methods' agreement is therefore also counted without it. A value “on a cluster” is a hybrid's on the slab, corrected to the named method on a cluster that is cut from it, and so isn't independent of that hybrid's."], "members": [{"member": "HCl", "note": "Its own record lists a doubt. Its layer is crowded, and the value includes that strain or its relief.", "r²SCAN+rVV10": -0.32, "CCSD(T) on a cluster": -0.3, "HSE06-D3(BJ)": -0.33, "rev-vdW-DF2": -0.31, "RPBE": -0.04, "ωB97M-V on a cluster": -0.3}, {"member": "HF", "note": "Its own record lists a doubt. Its layer is crowded, and the value includes that strain or its relief.", "r²SCAN+rVV10": -0.43, "CCSD(T) on a cluster": -0.35, "HSE06-D3(BJ)": -0.38, "rev-vdW-DF2": -0.4, "RPBE": -0.18, "ωB97M-V on a cluster": -0.37}, {"member": "H₂O", "note": "Its own record lists a doubt. Its layer is crowded, and the value includes that strain or its relief.", "r²SCAN+rVV10": -0.37, "CCSD(T) on a cluster": -0.33, "HSE06-D3(BJ)": -0.35, "rev-vdW-DF2": -0.33, "RPBE": -0.05, "ωB97M-V on a cluster": -0.34}], "agreement": {"margin": 0.03, "all methods but CCSD(T) on a cluster and RPBE and ωB97M-V on a cluster": {"on_each_member's_sign": {"agree": 3, "disagree": 0}, "on_each_pair's_order": {"agree": 1, "disagree": 0, "too_close_to_tell": 2}}, "all methods": {"on_each_member's_sign": {"agree": 3, "disagree": 0}, "on_each_pair's_order": {"agree": 1, "disagree": 0, "too_close_to_tell": 2}}, "HSE06-D3(BJ) against r²SCAN+rVV10": {"on_each_member's_sign": {"agree": 3, "disagree": 0}, "on_each_pair's_order": {"agree": 1, "disagree": 0, "too_close_to_tell": 2}, "mean_difference": 0.02, "mean_absolute_difference_as_percent_of_the_mean_size": 7.1, "mean_absolute_difference_in_changes_between_members_as_percent_of_their_mean_size": 54.5}, "rev-vdW-DF2 against r²SCAN+rVV10": {"on_each_member's_sign": {"agree": 3, "disagree": 0}, "on_each_pair's_order": {"agree": 2, "disagree": 0, "too_close_to_tell": 1}, "mean_difference": 0.0267, "mean_absolute_difference_as_percent_of_the_mean_size": 7.1, "mean_absolute_difference_in_changes_between_members_as_percent_of_their_mean_size": 27.3}, "CCSD(T) on a cluster against r²SCAN+rVV10": {"on_each_member's_sign": {"agree": 3, "disagree": 0}, "on_each_pair's_order": {"agree": 1, "disagree": 0, "too_close_to_tell": 2}, "mean_difference": 0.0467, "mean_absolute_difference_as_percent_of_the_mean_size": 12.5, "mean_absolute_difference_in_changes_between_members_as_percent_of_their_mean_size": 54.5}, "RPBE against r²SCAN+rVV10": {"on_each_member's_sign": {"agree": 3, "disagree": 0}, "on_each_pair's_order": {"agree": 2, "disagree": 0, "too_close_to_tell": 1}, "mean_difference": 0.283, "mean_absolute_difference_as_percent_of_the_mean_size": 75.9, "mean_absolute_difference_in_changes_between_members_as_percent_of_their_mean_size": 63.6}, "ωB97M-V on a cluster against r²SCAN+rVV10": {"on_each_member's_sign": {"agree": 3, "disagree": 0}, "on_each_pair's_order": {"agree": 2, "disagree": 0, "too_close_to_tell": 1}, "mean_difference": 0.0367, "mean_absolute_difference_as_percent_of_the_mean_size": 9.8, "mean_absolute_difference_in_changes_between_members_as_percent_of_their_mean_size": 36.4}}}, {"quantity": "the reaction energy, in eV", "methods_and_checks": ["Plane-wave PAW DFT on slabs in VASP 6.6.1, with no zero-point terms. A learned potential proposed the structures, r²SCAN+rVV10 converged them, and any other method is a single point on those. Where 17 saddles from the same search were set against experiments, mostly for small molecules on silicon and metals, r²SCAN+rVV10's energy from the gas was off by 0.38 eV on average (70% of their mean size), and too low in 16. Against seven measured activation energies of eliminations from silanes, halodisilanes and germanes in the gas, r²SCAN+rVV10 with zero-point terms was off by 0.18 eV on average (8%), and missed our mark on the changes between like reactions (0.28 eV off, or about 100% of their mean size). On those molecules ωB97M-V (7%) and CCSD(T) (5%) met our marks. The highest step of one atom's removal didn't predict the measured activation energies of eight whole etches of Si and SiO₂, and missed our mark. Three of those, all by halogens or their atoms, had a stage for which no path to a stable product was found, and the other five were off by 0.8 eV on average (about 80%). These checks, and any counts of repeated searches, are from calculations in our DFT code, another code. The quickest 26 of 28 steps that were searched afresh in both codes had the same sort of outcome, though in one a search found only a part of the path. Their r²SCAN+rVV10 barriers and other energies differed by a mean 0.018 eV (under 2%), and by at most 0.05 eV but for two reaction energies (0.13 and 0.28 eV), whose searches probably found different products. The other 2 weren't compared. RPBE has no dispersion term, so can put a state that dispersion binds, as it does a large adsorbed molecule, far too high. The methods' agreement is therefore also counted without it. A value “on a cluster” is a hybrid's on the slab, corrected to the named method on a cluster that is cut from it, and so isn't independent of that hybrid's."], "members": [{"member": "HCl", "note": "Its own record lists a doubt. Its layer is crowded, and the value includes that strain or its relief. It's to the lowest product found, which is at another bond or site than the path. The path's own is +0.61 eV in r²SCAN+rVV10.", "r²SCAN+rVV10": -1.59, "HSE06-D3(BJ)": -1.63, "rev-vdW-DF2": -1.55, "RPBE": -1.43}, {"member": "HF", "note": "Its own record lists a doubt. Its layer is crowded, and the value includes that strain or its relief. It's to the lowest product found, which is at another bond or site than the path. The path's own is -0.21 eV in r²SCAN+rVV10.", "r²SCAN+rVV10": -2.15, "HSE06-D3(BJ)": -2.07, "rev-vdW-DF2": -2.04, "RPBE": -2.0}, {"member": "H₂O", "note": "Its own record lists a doubt. Its layer is crowded, and the value includes that strain or its relief. It's to the lowest product found, which is at another bond or site than the path. The path's own is +0.26 eV in r²SCAN+rVV10.", "r²SCAN+rVV10": -1.65, "HSE06-D3(BJ)": -1.61, "rev-vdW-DF2": -1.58, "RPBE": -1.46}], "agreement": {"margin": 0.03, "all methods but RPBE": {"on_each_member's_sign": {"agree": 3, "disagree": 0}, "on_each_pair's_order": {"agree": 2, "disagree": 0, "too_close_to_tell": 1}}, "all methods": {"on_each_member's_sign": {"agree": 3, "disagree": 0}, "on_each_pair's_order": {"agree": 2, "disagree": 0, "too_close_to_tell": 1}}, "HSE06-D3(BJ) against r²SCAN+rVV10": {"on_each_member's_sign": {"agree": 3, "disagree": 0}, "on_each_pair's_order": {"agree": 2, "disagree": 0, "too_close_to_tell": 1}, "mean_difference": 0.0267, "mean_absolute_difference_as_percent_of_the_mean_size": 3.0, "mean_absolute_difference_in_changes_between_members_as_percent_of_their_mean_size": 21.4}, "rev-vdW-DF2 against r²SCAN+rVV10": {"on_each_member's_sign": {"agree": 3, "disagree": 0}, "on_each_pair's_order": {"agree": 2, "disagree": 0, "too_close_to_tell": 1}, "mean_difference": 0.0733, "mean_absolute_difference_as_percent_of_the_mean_size": 4.1, "mean_absolute_difference_in_changes_between_members_as_percent_of_their_mean_size": 12.5}, "RPBE against r²SCAN+rVV10": {"on_each_member's_sign": {"agree": 3, "disagree": 0}, "on_each_pair's_order": {"agree": 2, "disagree": 0, "too_close_to_tell": 1}, "mean_difference": 0.167, "mean_absolute_difference_as_percent_of_the_mean_size": 9.3, "mean_absolute_difference_in_changes_between_members_as_percent_of_their_mean_size": 7.1}}}]}